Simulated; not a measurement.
{"formula": "CaAg2NpCl8", "space_group": "P2/m", "property": "band gap", "method": {"name": "HSE06, without phonons or spin–orbit coupling", "program": "dft", "known_error": "We have no test on such magnets, and in our tests on four magnetic dioxides of actinides HSE06 missed the measured gap by 0.3 eV on average."}, "notes": ["Whether the gap is direct is judged in the zone of the magnetic cell, which is twice as large as the crystal's primitive cell and folds its bands.", "Spin–orbit coupling, which is left out, splits a partly filled f shell, and may change this gap markedly.", "The remaining notes are on the crystal's structure and ground state.", "A partly filled 5f shell has several states in r²SCAN, and a calculation can end in one that is up to 0.1 eV per atom above the lowest, with another gap and another ranking of the magnetic orders.", "The ground state's moments on neptunium are the spins alone, without the orbital moments that spin–orbit coupling brings. The real moments on neptunium, and their order, may be quite different, or they may vanish.", "r²SCAN puts the filled 5f levels of neptunium too high and the empty ones too low, so the real gap may be much wider than r²SCAN's, as it was by 1.5 to 2 eV in our tests of three dioxides.", "r²SCAN+rVV10 can choose the wrong magnetic order, or give one to a crystal that really has none."], "caution": "The crystal's structure or ground state is in some doubt; see the notes after the results.", "values": {"band_gap_eV": 2.13, "gap_type": "direct", "least_direct_gap_eV": 2.13, "band_gap_with_spin_orbit_eV": null}, "structure": {"cell": {"a": 6.113, "b": 8.129, "c": 6.397, "beta": 92.85}, "sites": [["Ag", "2i", 0, 0.2404, 0], ["Ca", "1g", 0.5, 0, 0.5], ["Np", "1h", 0.5, 0.5, 0.5], ["Cl", "2m", 0.2421, 0, 0.1584], ["Cl", "2n", 0.2409, 0.5, 0.1642], ["Cl", "4o", 0.264, 0.2632, 0.6537]], "relaxed_in": "r²SCAN+rVV10", "starting_structure": "a calculated one from the Alexandria database"}, "ground_state": {"method": "r²SCAN+rVV10", "program": "dft", "energy_above_hull_meV_per_atom": 32, "band_gap_eV": 0.97, "band_gap_with_spin_orbit_eV": 0.91, "magnetic_order": "antiferromagnetic", "kind_of_order_is_decided_in_this_method": false}, "notes_on_the_results": {"notes": ["HSE06 with spin–orbit coupling isn't set up here for magnets. The change that the coupling makes in r²SCAN+rVV10 would leave a gap of 2.07 eV, but what it does to this partly filled shell there needn't hold in HSE06.", "The remaining notes are on the crystal's structure and ground state.", "The crystal's relaxation began in space group P-1 with 12 atoms in the primitive cell, and ended within 0.03 Å of the higher symmetry of space group P2/m.", "The crystal's strongest bonds, judged by their lengths, formed layers before its relaxation, and now form a three-dimensional network.", "The magnetic order is undecided, since the lowest states are too close to rank with confidence.", "The gap depends on the order: in r²SCAN+rVV10 and on the same k-points, another state, with a net moment of 3.0 μB per formula unit, has a gap that is 0.10 eV narrower."]}, "run_times": {"this_property": ["HSE06 single point with band energies, 2 runs (24 atoms, 12 k-points, bands at 6 k-points, spin-polarised): 14 min each on 32 vCPUs (Intel Xeon).", "PBEsol+U single point, 2 runs (24 atoms, 6 k-points, spin-polarised): 63 s to 7.4 min each on 4 vCPUs (Intel Xeon).", "PBEsol+U search for the lowest filling of the orbitals (24 atoms, 6 k-points, spin-polarised, light settings): 4.0 min on 4 vCPUs (Intel Xeon).", "Together these used 16 vCPU-hours."]}}